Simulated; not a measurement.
{"formula": "RbRhAs2O7", "space_group": "P-1", "property": "refractive index and optical absorption", "method": {"name": "r²SCAN by independent particles, moved to HSE06's gap, without excitons, local fields, phonons or spin–orbit coupling", "program": "dft", "known_error": "In our tests on 54 crystals with direct gaps over 1.2 eV, it missed the refractive index measured below the gap by 3% on average, while Abbe numbers were about a quarter too high, and absorption near the edge was often only half the measured."}, "notes": ["If this gap lies between the filled and the empty d levels of Rh, excitations within that shell can absorb light far below it.", "The onsets share the error of HSE06's gap. In our tests on 13 compounds of Ru, Rh or Os without moments, to which it gave under 2.3 eV, HSE06's gap was always wider than the measured one, by 0.35 eV on average.", "Coordinates of k are in the reciprocal axes of the conventional cell.", "The remaining notes are on the crystal's structure and ground state.", "In our tests on compounds of Rh, Ir, Pd, Pt or Au with oxygen or a halogen, the gap in r²SCAN was typically 30 to 50% narrower than HSE06's, which may itself be too wide."], "structure": {"cell": {"a": 6.401, "b": 6.503, "c": 8.267, "alpha": 95.93, "beta": 104.3, "gamma": 103.65}, "sites": [["Rb", "1a", 0, 0, 0], ["Rb", "1b", 0, 0, 0.5], ["Rh", "2i", 0.3777, 0.6895, 0.2264], ["As", "2i", 0.1745, 0.4651, 0.8113], ["As", "2i", 0.4891, 0.2489, 0.334], ["O", "2i", 0.0878, 0.6924, 0.2808], ["O", "2i", 0.2096, 0.6534, 0.9769], ["O", "2i", 0.2319, 0.6104, 0.6485], ["O", "2i", 0.3136, 0.3703, 0.2161], ["O", "2i", 0.3268, 0.2857, 0.8305], ["O", "2i", 0.4368, 0.0101, 0.2141], ["O", "2i", 0.4445, 0.2458, 0.5256]], "relaxed_in": "r²SCAN", "starting_structure": "a guess, made by putting other elements into another crystal's structure, and relaxing or resizing it with learned potentials"}, "values": {"refractive_index_at_long_wavelengths": 1.89, "electronic_permittivity": 3.59, "refractive_index_at_589_nm": 1.95, "refractive_index_at_589_nm_by_polarisation": {"at 35° from c": 1.92, "at 39° from a": 1.95, "at 33° from b": 1.98}, "birefringence_at_long_wavelengths": 0.057, "birefringence_at_589_nm": 0.065, "abbe_number": 21, "onset_of_direct_absorption_at_1_per_μm_eV": 3.57, "onset_above_band_gap_eV": 0.23, "onset_of_direct_absorption_at_10_per_μm_eV": 3.87, "direct_absorption_at_589_nm_per_μm": 0, "efficiency_of_an_ideal_solar_cell_0.5_μm_thick_by_direct_absorption_percent": 1.0}, "ground_state": {"method": "r²SCAN", "program": "dft", "energy_above_hull_meV_per_atom": 0, "magnetic_order": "none"}, "notes_on_the_results": {"notes": ["Every transition is moved up by 1.57 eV, which makes the least direct gap 3.38 eV, as in HSE06. The band gap in HSE06 is 3.34 eV, and without phonons nothing is absorbed between the two.", "The transition across r²SCAN's least direct gap, at a point near k = (0.18, 0.01, 0), is forbidden or nearly so: its Kane energy 2|p|²/m is under 0.01 eV. The first transition at that point whose mean Kane energy is 1 eV or more lies 2.68 eV higher.", "Some polarisation reaches 1 per μm at 3.53 eV, and at 3.67 eV all of them do, a spread of 0.13 eV. The first polarisation lies at 47° from b and the last at 12° from a, 88° apart.", "Up to 10 eV, the mean ε₂, smoothed by 0.1 eV, has peaks of 1.9 at 4.2 eV and 4.7 at 6.6 eV."]}, "run_times": {"this_property": ["HSE06 single point with band energies (22 atoms, 40 k-points, bands at 6 k-points): 40 s on 16 vCPUs (Intel Xeon).", "r²SCAN single point with independent-particle optics (22 atoms, 60 k-points, 176 bands, k·p interpolation between the k-points): 41 s on 16 vCPUs (Intel Xeon).", "r²SCAN single point with independent-particle optics (22 atoms, 60 k-points, 1 k-point for the optics, 42 empty bands): 15 s on 16 vCPUs (Intel Xeon).", "Together these used 26 vCPU-minutes."]}}